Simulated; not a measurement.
{"formula": "C8H14N4O6P2", "space_group": "P-1", "property": "electric field gradients and quadrupole couplings", "method": {"name": "r²SCAN+rVV10", "program": "dft", "known_error": "In our tests on 74 crystals, 83 quadrupole couplings of various elements lay typically 10% from the measured ones, and within 25% four times in five, though small ones can be far off."}, "notes": ["The gradients are for atoms at rest. Vzz is the tensor's principal value of largest size. A coupling is the size of eQVzz/h, for the isotope's tabulated quadrupole moment Q (Stone, IAEA, INDC(NDS)-0833, 2021). A site's number counts its element's sites in the structure's order.", "Our tests had no ²H, and no ¹⁴N in a molecule. Where water or a CH₃, NH₃ or NH₄ group turns, a measured coupling is an average, and can be far smaller.", "The remaining notes are on the crystal's structure and ground state.", "In a crystal of molecules, the gap in r²SCAN+rVV10 was typically 35 to 45% narrower than by G₀W₀ in our tests."], "caution": "Some of these results are doubtful; see the notes after them.", "structure": {"cell": {"a": 5.362, "b": 9.196, "c": 12.775, "alpha": 94.97, "beta": 97.03, "gamma": 98.75}, "sites": [["C", "2i", 0.0273, 0.2872, 0.2966], ["C", "2i", 0.0232, 0.7512, 0.5189], ["C", "2i", 0.0829, 0.6848, 0.6117], ["C", "2i", 0.1573, 0.1542, 0.4881], ["C", "2i", 0.2017, 0.1912, 0.3035], ["C", "2i", 0.2437, 0.0892, 0.8177], ["C", "2i", 0.2652, 0.1262, 0.3973], ["C", "2i", 0.3602, 0.2423, 0.8742], ["H", "2i", 0.0197, 0.6615, 0.7748], ["H", "2i", 0.0184, 0.3185, 0.8299], ["H", "2i", 0.0375, 0.2643, 0.9491], ["H", "2i", 0.1265, 0.0252, 0.8673], ["H", "2i", 0.1225, 0.1002, 0.7446], ["H", "2i", 0.1914, 0.7171, 0.3691], ["H", "2i", 0.2103, 0.1081, 0.5611], ["H", "2i", 0.207, 0.4308, 0.9291], ["H", "2i", 0.2927, 0.1657, 0.2345], ["H", "2i", 0.3016, 0.0255, 0.0432], ["H", "2i", 0.3174, 0.5119, 0.6336], ["H", "2i", 0.4048, 0.0522, 0.3974], ["H", "2i", 0.3941, 0.0283, 0.7983], ["H", "2i", 0.4204, 0.4459, 0.1166], ["P", "2i", 0.4519, 0.7737, -0.0026], ["P", "2i", 0.4654, 0.6511, 0.2185], ["O", "2i", 0.239, 0.8568, 0.0192], ["O", "2i", 0.2763, 0.7402, 0.2595], ["O", "2i", 0.3049, 0.509, 0.1499], ["O", "2i", 0.3471, 0.1369, 0.0631], ["O", "2i", 0.3287, 0.3861, 0.7023], ["O", "2i", 0.3758, 0.6225, 0.9367], ["N", "2i", 0.145, 0.3215, 0.8987], ["N", "2i", 0.1664, 0.696, 0.4485], ["N", "2i", 0.2512, 0.5941, 0.5868], ["N", "2i", 0.2999, 0.6014, 0.4894]], "relaxed_in": "r²SCAN+rVV10", "starting_structure": "a measured one from the Crystallography Open Database"}, "values": {"sites": {"C1": {"Vzz_1e21_V_per_m2": 2.75, "asymmetry": 0.52}, "C2": {"Vzz_1e21_V_per_m2": -2.52, "asymmetry": 0.07}, "C3": {"Vzz_1e21_V_per_m2": -2.62, "asymmetry": 0.08}, "C4": {"Vzz_1e21_V_per_m2": 2.38, "asymmetry": 0.48}, "C5": {"Vzz_1e21_V_per_m2": 3.3, "asymmetry": 0.22}, "C6": {"Vzz_1e21_V_per_m2": 1.43, "asymmetry": 0.12}, "C7": {"Vzz_1e21_V_per_m2": 2.78, "asymmetry": 0.09}, "C8": {"Vzz_1e21_V_per_m2": 3.7, "asymmetry": 0.15}, "H1": {"Vzz_1e21_V_per_m2": 2.8, "asymmetry": 0.07, "isotope": "2H", "quadrupole_coupling_size_MHz": 0.193, "highest_NQR_line_MHz": 0.148}, "H2": {"Vzz_1e21_V_per_m2": 2.53, "asymmetry": 0.08, "isotope": "2H", "quadrupole_coupling_size_MHz": 0.175, "highest_NQR_line_MHz": 0.135}, "H3": {"Vzz_1e21_V_per_m2": 2.52, "asymmetry": 0.07, "isotope": "2H", "quadrupole_coupling_size_MHz": 0.174, "highest_NQR_line_MHz": 0.134}, "H4": {"Vzz_1e21_V_per_m2": 2.72, "asymmetry": 0.05, "isotope": "2H", "quadrupole_coupling_size_MHz": 0.188, "highest_NQR_line_MHz": 0.143}, "H5": {"Vzz_1e21_V_per_m2": 2.78, "asymmetry": 0.04, "isotope": "2H", "quadrupole_coupling_size_MHz": 0.192, "highest_NQR_line_MHz": 0.146}, "H6": {"Vzz_1e21_V_per_m2": 1.68, "asymmetry": 0.25, "isotope": "2H", "quadrupole_coupling_size_MHz": 0.116, "highest_NQR_line_MHz": 0.094}, "H7": {"Vzz_1e21_V_per_m2": 2.92, "asymmetry": 0.07, "isotope": "2H", "quadrupole_coupling_size_MHz": 0.202, "highest_NQR_line_MHz": 0.155}, "H8": {"Vzz_1e21_V_per_m2": 2.63, "asymmetry": 0.05, "isotope": "2H", "quadrupole_coupling_size_MHz": 0.182, "highest_NQR_line_MHz": 0.139}, "H9": {"Vzz_1e21_V_per_m2": 2.75, "asymmetry": 0.05, "isotope": "2H", "quadrupole_coupling_size_MHz": 0.19, "highest_NQR_line_MHz": 0.145}, "H10": {"Vzz_1e21_V_per_m2": 2.22, "asymmetry": 0.12, "isotope": "2H", "quadrupole_coupling_size_MHz": 0.154, "highest_NQR_line_MHz": 0.12}, "H11": {"Vzz_1e21_V_per_m2": 1.54, "asymmetry": 0.21, "isotope": "2H", "quadrupole_coupling_size_MHz": 0.106, "highest_NQR_line_MHz": 0.085}, "H12": {"Vzz_1e21_V_per_m2": 2.88, "asymmetry": 0.07, "isotope": "2H", "quadrupole_coupling_size_MHz": 0.199, "highest_NQR_line_MHz": 0.152}, "H13": {"Vzz_1e21_V_per_m2": 2.81, "asymmetry": 0.03, "isotope": "2H", "quadrupole_coupling_size_MHz": 0.194, "highest_NQR_line_MHz": 0.147}, "H14": {"Vzz_1e21_V_per_m2": 2.28, "asymmetry": 0.17, "isotope": "2H", "quadrupole_coupling_size_MHz": 0.157, "highest_NQR_line_MHz": 0.124}, "P1": {"Vzz_1e21_V_per_m2": 3.54, "asymmetry": 0.74}, "P2": {"Vzz_1e21_V_per_m2": 3.21, "asymmetry": 0.83}, "O1": {"Vzz_1e21_V_per_m2": 7.36, "asymmetry": 0.45, "isotope": "17O", "quadrupole_coupling_size_MHz": 4.56, "highest_NQR_line_MHz": 1.32}, "O2": {"Vzz_1e21_V_per_m2": 7.83, "asymmetry": 0.18, "isotope": "17O", "quadrupole_coupling_size_MHz": 4.85, "highest_NQR_line_MHz": 1.44}, "O3": {"Vzz_1e21_V_per_m2": 10.5, "asymmetry": 0.89, "isotope": "17O", "quadrupole_coupling_size_MHz": 6.48, "highest_NQR_line_MHz": 1.74}, "O4": {"Vzz_1e21_V_per_m2": 11.0, "asymmetry": 0.66, "isotope": "17O", "quadrupole_coupling_size_MHz": 6.78, "highest_NQR_line_MHz": 1.9}, "O5": {"Vzz_1e21_V_per_m2": 7.53, "asymmetry": 0.23, "isotope": "17O", "quadrupole_coupling_size_MHz": 4.66, "highest_NQR_line_MHz": 1.39}, "O6": {"Vzz_1e21_V_per_m2": 7.88, "asymmetry": 0.29, "isotope": "17O", "quadrupole_coupling_size_MHz": 4.88, "highest_NQR_line_MHz": 1.44}, "N1": {"Vzz_1e21_V_per_m2": 2.87, "asymmetry": 0.17, "Vzz_axis": "towards a neighbouring C", "isotope": "14N", "quadrupole_coupling_size_MHz": 1.42, "highest_NQR_line_MHz": 1.12}, "N2": {"Vzz_1e21_V_per_m2": 5.48, "asymmetry": 0.25, "Vzz_axis": "at 83° to the line to its nearest atom, an H", "isotope": "14N", "quadrupole_coupling_size_MHz": 2.71, "highest_NQR_line_MHz": 2.2}, "N3": {"Vzz_1e21_V_per_m2": 5.5, "asymmetry": 0.18, "Vzz_axis": "at 78° to the line to its nearest atom, an H", "isotope": "14N", "quadrupole_coupling_size_MHz": 2.72, "highest_NQR_line_MHz": 2.16}, "N4": {"Vzz_1e21_V_per_m2": -9.48, "asymmetry": 0.46, "Vzz_axis": "at 53° to its shortest bond (to N)", "isotope": "14N", "quadrupole_coupling_size_MHz": 4.68, "highest_NQR_line_MHz": 4.05}}}, "ground_state": {"method": "r²SCAN+rVV10", "program": "dft", "energy_above_hull_meV_per_atom": 205, "magnetic_order": "none"}, "notes_on_the_results": {"notes": ["By Löwdin's projections, N2's p orbital along the axis of Vzz holds 1.06 electrons, and the two across it 1.37 each on average; N3's p orbital along the axis of Vzz holds 1.06 electrons, and the two across it 1.37 each on average; N4's p orbital along the axis of Vzz holds 1.47 electrons, and the two across it 1.03 each on average. These counts move charge from anions to cations, so they compare only between sites with like neighbours, and to about 0.03 electron. In our tests such counts followed large changes of a gradient, but not always those of about 10%.", "Where the asymmetry is near 1, Vzz's sign and axis say little."]}, "run_times": {"this_property": ["r²SCAN+rVV10 single point with electric field gradients (68 atoms, 80 k-points): 52 s on 16 vCPUs (Intel Xeon).", "r²SCAN+rVV10 single point (68 atoms, 80 k-points): 84 s on 16 vCPUs (Intel Xeon).", "Together these used 36 vCPU-minutes."]}}